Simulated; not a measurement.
{"formula": "TaHS", "space_group": "P-3m1", "property": "orbital make-up of the electronic states", "method": {"name": "r²SCAN+rVV10, with Löwdin's projections of the states", "program": "our DFT code", "known_error": "In our tests on 61 crystals, our DFT code and VASP agreed within 0.05 eV on a centre and 1 point on a share nine times in ten, but another choice of orbitals often changes a share by 10 to 60% of itself, and typically moves a centre by 0.1 eV, or by 0.3 for an early metal's d and 0.7 for a metal's p."}, "notes": ["Our DFT code projects the states on free atoms' orbitals, made orthogonal by Löwdin's method, and our own script averages over energy, so counts and shares are approximate.", "A shell's centre is the mean energy of the middle 80% of its filled states, over all its element's atoms, and its marks are the means around their 10% and 90% points. Its count includes its share of the bonds, so a formally empty shell has one too.", "Energies are from the Fermi level, and states are counted down to −12 eV, or −17 for Ta 5d and S 3p. A shell may have gaps between its marks, so its centre is a mean and needn't be a level. Weight in a distant band can pull a mark far out, and the centre too.", "Densities of states are of both spins, and are converged to about 5%, except beside narrow peaks and in dips. Those at the Fermi level are averaged over about 0.1 eV, so beside a steep edge they take in its tail.", "The rest of the states lies in shells that aren't named, such as most elements' outer s, or in no orbital, as between the atoms. Most metals' empty p shells aren't projected on, so their neighbours' counts and shares take in part of that weight.", "These states are calculated without spin–orbit coupling, which would split Ta 5d."], "caution": "The crystal's structure or ground state is in some doubt; see the notes after the results.", "structure": {"cell": {"a": 3.229, "c": 8.979}, "sites": [["Ta", "2d", "1/3", "2/3", 0.1467], ["H", "2c", 0, 0, 0.1014], ["S", "2d", "1/3", "2/3", 0.6752]], "relaxed_in": "r²SCAN+rVV10", "starting_structure": "a calculated one from the Alexandria database"}, "values": {"filled_shells": {"Ta 5d": {"electrons_per_atom": 4.0, "centre_eV": -3.82, "lower_mark_eV": null, "upper_mark_eV": -1.4}, "H 1s": {"electrons_per_atom": 1.1, "centre_eV": -7.11, "lower_mark_eV": -9.3, "upper_mark_eV": -3.6}, "S 3p": {"electrons_per_atom": 4.3, "centre_eV": -3.89, "lower_mark_eV": -6.1, "upper_mark_eV": -1.9}}, "states_at_the_fermi_level_per_eV_per_atom": 0.12, "mean_states_per_eV_per_atom_in_ranges_from_the_fermi_level": {"−1.5 to 0 eV": 0.14, "−0.3 to 0 eV": 0.043, "0 to 0.3 eV": 0.22, "0 to 1.5 eV": 0.3}, "shares_at_the_fermi_level_percent": {"Ta 5d": 92, "S 3p": 7, "the rest": 1}, "states_at_the_fermi_level_per_eV_per_atom_of_its_element": {"Ta 5d": 0.34, "H 1s": 0.0, "S 3p": 0.025}}, "ground_state": {"method": "r²SCAN+rVV10", "program": "our DFT code", "energy_above_hull_meV_per_atom": 0, "magnetic_order": "none"}, "notes_on_the_results": {"notes": ["Part of Ta 5d lies far down, among the s bands, which pull its lower mark down to −9.1 eV, so that isn't given as a value.", "Within 1.5 eV of the Fermi level the density of states, per eV and atom and averaged over about 0.1 eV, is highest (0.65) at +1.10 eV. Within 1.5 eV of the Fermi level it is lowest (0.035) at −0.20 eV.", "The remaining notes are on the crystal's structure and ground state.", "The ground state's bands, in r²SCAN+rVV10, touch or overlap only slightly, and that functional can close a real gap."]}, "run_times": {"this_property": ["Our DFT code, r²SCAN+rVV10 single point with density of states (6 atoms, 676 k-points, 4,232-point k-mesh for the density of states): 12 s on 16 vCPUs (Intel Xeon)."]}}